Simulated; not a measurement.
{"formula": "Mg2AgSn", "space_group": "P2_1/m", "property": "plasma frequency and Fermi velocity", "method": {"name": "r²SCAN", "program": "The DFT code and BoltzTraP2 26.3.1", "known_error": "In our tests on 28 metals, its plasma frequencies missed the measured ones by 13% in the median and were mostly too high, most of all in the magnets Fe and FeSn, at 1.7 and 2.6 times the measured."}, "notes": ["BoltzTraP2 interpolated the bands from 2478 irreducible k-points. The sums over the Fermi surface are at 300 K, without spin–orbit coupling. The plasma frequency is Drude's, unscreened. All electrons are taken to have one mean free path λ, which isn't calculated. Correlations that make electrons heavier are left out."], "structure": {"cell": {"a": 5.699, "b": 4.564, "c": 6.953, "beta": 109.71}, "sites": [["Mg", "2e", 0.1497, 0.25, 0.4245], ["Mg", "2e", 0.2344, 0.25, 0.9113], ["Ag", "2e", 0.6321, 0.25, 0.3147], ["Sn", "2e", 0.6896, 0.25, 0.7826]], "relaxed_in": "r²SCAN", "starting_structure": "a calculated one from the Alexandria database"}, "values": {"plasma_frequency_eV": 5.24, "rms_fermi_velocity_1e5_m_per_s": 9.08, "resistivity_times_mean_free_path_1e-16_ohm_m2": 17.3, "lowest_plasma_frequency_eV": 3.63, "highest_plasma_frequency_eV": 6.15, "resistivity_times_mean_free_path_along_best_axis_1e-16_ohm_m2": 13.7, "resistivity_times_mean_free_path_along_worst_axis_1e-16_ohm_m2": 30.4}, "ground_state": {"method": "r²SCAN", "program": "dft", "energy_above_hull_meV_per_atom": 75, "magnetic_order": "none"}, "notes_on_the_results": {"notes": ["The plasma frequency is 6.15 eV at 2° from c, 5.61 along b and 3.63 at 2° from the normal to the bc plane, with a root mean square of 5.24. On their own k-mesh, these sums have 0.27 states per eV and atom at the Fermi level.", "The resistivity times λ is 13.7 × 10⁻¹⁶ Ω m² along c, 14.7 along b and 30.4 normal to the bc plane, with a harmonic mean of 17.3."]}, "run_times": {"this_property": ["r²SCAN single point with band energies, 8 runs (8 atoms, 270 k-points): from 5 s (bands at 129 k-points) to 23 s (bands at 1,239 k-points) on 16 vCPUs, summing to 87 s.", "BoltzTraP2, band interpolation and Boltzmann transport, 4 runs (8 atoms, 6 bands): from 10 s (129 irreducible k-points) to 33 s (2,478 irreducible k-points) on 4 vCPUs (Intel Xeon), summing to 67 s.", "Together these used 28 vCPU-minutes."]}}